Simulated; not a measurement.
{"material": "P3₁12 V₆C₅(0001) on Fm-3m Ag(111)", "family": "joints between two conductors", "design": {"substrate": "Ag", "film": "V6C5", "fit": 1}, "method": "One abrupt interface between two stoichiometric slabs in vacuum, at 0 K, with the film strained to the substrate. Indices are on the axes of each space group's standard setting. Each crystal was relaxed beforehand in r²SCAN+rVV10 in VASP. The learned potential PET-MAD ranked its faces and endings, and with D3 chose the arrangement, and but for magnetic metals and some other magnets set the film's thinning and inner displacements and each slab's far face, which DFT holds as they are. r²SCAN+rVV10 in our DFT code (PAW, 480 eV, dipole correction) relaxed up to 6 Å on each side of the interface, and the same atoms of each slab alone, for up to three pairs of endings. The values are those of the pair with the highest work of separation less the cost of its two cuts, which is the potential's less what the bare slabs gain in DFT.", "check_against_measurements": {"summary": "The works were compared with published values for 30 pairs. The 6 pairs of solid elements, whose values rest on estimated surface energies, were 0.27 J/m² off (root mean square), but the 24 of a metal on a carbide, nitride or boride, mostly measured as liquid drops and then raised by 28% (the median by which the solid metals' calculated surface energies exceed their liquids' measured surface tensions), were 1.3 J/m² too high on average, and their differences hardly beat predicting none (1.15 against 1.26 J/m²). The work functions of 41 faces, nearly all of elements, were 0.31 eV off, and 0.11 eV too low on average. Works between other compounds, and the distance, are unchecked. About a fifth of the library was added after this comparison: most of its magnets, ordered alloys and semimetals, every crystal of over 24 atoms, and those with Pr, Nd or a noble gas.", "properties": {"work of separation": {"bar": "missed, with an error in a change of 1.18 J/m², against a bar of 0.45 and 1.44 for predicting no change", "least_change_taken_as_resolved": "1.45 J/m²"}, "contact potential": {"bar": "missed, with an error in a change of 0.41 eV, against a bar of 0.30 and 0.82 for predicting no change", "least_change_taken_as_resolved": "0.45 eV"}}}, "warnings": ["Only those faces of V₆C₅ that have small cells were tried, so it may have one of lower energy.", "Nothing tests how far the two crystals would react in time, or whether this interface could be grown. Other faces, endings or oxygen contents can give very different values."], "substrate": {"formula": "Ag", "space_group": "Fm-3m", "lattice_lengths_A": [4.083, 4.083, 4.083], "face": "(111)", "cells_in_the_ending": 1, "outer_planes_before_relaxing": "Ag, Ag at 2.4 Å", "bare_work_function_eV": 4.51}, "film": {"formula": "V6C5", "space_group": "P3_112", "lattice_lengths_A": [5.075, 5.075, 14.283], "face": "(0001)", "cells_in_the_ending": 1, "outer_planes_before_relaxing": "C, V₃ at 1.2 Å, C₃ at 2.4 Å (the cut goes through a plane of C₂, and leaves it partly filled, with C)", "on_the_relaxed_bare_face": "each element's outermost atom lies at a depth of 0.0 Å for C and 1.1 Å for V", "note": "The lattice lengths are the unstrained crystal's, and the bare levels the strained film's.", "bare_work_function_eV": 5.52}, "fit": "1 cell of V₆C₅(0001) on 3 of Ag(111), with [11-20] along [1-21], in 21.7 Å² and 48 atoms; the film is strained by −1.5% and −1.5% in the plane and +1.0% along its normal", "values": {"work_of_separation_J_per_m2": 2.87, "shortest_distance_across_A": 2.21, "contact_potential_eV": 1.01}, "standard_errors": {}, "definitions": {"work_of_separation_J_per_m2": "The energy to part the interface into two relaxed slabs, with the film still strained.", "shortest_distance_across_A": "The shortest distance between an atom of the substrate and one of the film.", "contact_potential_eV": "The film's work function less the substrate's, on the bare faces that join."}, "search": ["the learned potential PET-MAD, with D3's dispersion, relaxed 32 placings, and has a work of separation of 3.10 J/m² for this one", "V₆C₅ ends, before relaxing and in one cell of its face, in C, V₃ at 1.2 Å, C₃ at 2.4 Å (the cut goes through a plane of C₂, and leaves it partly filled, with C)", "V₆C₅ is chiral, and the search may have laid it in either hand"], "other_endings": [], "bonding": "shortest distance across 2.21 Å (C–Ag, the film's atom first); contacts within 1.17 times their covalent radii and 0.7 Å of both atoms' shortest: C–Ag 13.9 per nm² at 2.21 Å", "structure": {"cell_A": [[0.0, 5.0, 0.0], [-4.33, -2.5, 0.0], [0.0, 0.0, 38.4]], "symbols": "Ag Ag Ag Ag Ag Ag Ag Ag Ag Ag Ag Ag Ag Ag Ag C V V V C C C V V V C C V V V C C C V V V C C V V V C C C V V V C", "substrate_atoms": 15, "positions_from_the_learned_potential_A": [[-2.89, 1.67, 6.76], [-2.89, -0.0, 9.12], [-1.44, 0.83, 11.47], [-2.89, 1.66, 13.81], [-2.82, 0.04, 16.16], [-4.33, -0.83, 6.76], [-4.33, 2.5, 9.12], [-2.89, 3.33, 11.47], [-0.0, 1.67, 13.82], [-0.0, 4.91, 16.15], [-1.44, 4.17, 6.76], [-1.44, 2.5, 9.12], [0.0, 3.33, 11.47], [-1.45, -0.83, 13.81], [-1.52, 2.54, 16.16], [-1.48, -0.83, 31.64], [-1.46, 2.61, 30.53], [-0.12, -0.07, 30.53], [-2.82, -0.06, 30.44], [-0.02, 3.32, 29.41], [-2.9, 3.32, 29.41], [-1.46, 0.82, 29.41], [-2.9, 1.75, 28.24], [-0.1, 1.61, 28.24], [-1.37, 4.1, 28.17], [-1.45, 2.48, 27.0], [-0.0, 4.98, 27.0], [-2.89, 3.2, 25.78], [-1.36, 0.88, 25.77], [-0.1, 3.37, 25.7], [-2.91, 1.64, 24.59], [-1.45, 4.15, 24.59], [-0.0, 1.66, 24.59], [-2.8, -0.07, 23.48], [-0.01, 0.1, 23.41], [-1.56, 2.42, 23.4], [-2.89, 3.32, 22.19], [-1.47, 0.81, 22.19], [-1.54, -0.8, 20.95], [-0.01, 1.55, 20.99], [-2.81, 1.7, 20.94], [-2.91, -0.01, 19.78], [-1.44, 2.48, 19.78], [-0.01, 5.0, 19.78], [-0.01, 3.25, 18.73], [-1.38, 0.86, 18.65], [-2.96, -1.63, 18.65], [-0.01, 1.67, 17.49]], "relaxed_positions_A": [[-2.89, 1.67, 6.76], [-2.89, -0.0, 9.12], [-1.44, 0.83, 11.47], [-2.88, 1.66, 13.81], [-2.81, 0.04, 16.18], [-4.33, -0.83, 6.76], [-4.33, 2.5, 9.12], [-2.89, 3.33, 11.47], [0.01, 1.66, 13.83], [-0.0, 4.9, 16.18], [-1.44, 4.17, 6.76], [-1.44, 2.5, 9.12], [0.0, 3.33, 11.47], [-1.44, -0.84, 13.81], [-1.53, 2.54, 16.18], [-1.47, -0.83, 31.66], [-1.45, 2.61, 30.56], [-0.11, -0.07, 30.56], [-2.81, -0.06, 30.47], [-0.01, 3.33, 29.44], [-2.89, 3.32, 29.43], [-1.45, 0.82, 29.43], [-2.89, 1.75, 28.27], [-0.09, 1.61, 28.27], [-1.36, 4.1, 28.19], [-1.44, 2.48, 27.02], [0.01, 4.98, 27.02], [-2.88, 3.2, 25.81], [-1.34, 0.89, 25.8], [-0.09, 3.38, 25.73], [-2.9, 1.64, 24.62], [-1.44, 4.15, 24.62], [0.01, 1.66, 24.62], [-2.79, -0.07, 23.51], [-0.0, 0.1, 23.44], [-1.55, 2.42, 23.43], [-2.89, 3.32, 22.22], [-1.46, 0.81, 22.21], [-1.54, -0.79, 20.97], [-0.0, 1.54, 21.01], [-2.79, 1.71, 20.96], [-2.9, -0.01, 19.81], [-1.44, 2.49, 19.81], [-0.0, 4.99, 19.8], [-0.01, 3.25, 18.75], [-1.37, 0.87, 18.67], [-2.96, -1.62, 18.67], [-0.01, 1.66, 17.52]], "largest_force_eV_per_A": 0.015}, "run_times": ["structure search with the learned potential PET-MAD and D3 (48 atoms): 92 s on 16 vCPUs (AMD EPYC).", "r²SCAN+rVV10 relaxation of a slab in our DFT code, 3 runs (15 to 48 atoms): 15 to 70 s each on 16 vCPUs (AMD EPYC).", "r²SCAN+rVV10 single point of a slab in our DFT code, 3 runs (15 to 48 atoms): 14 to 68 s each on 16 vCPUs (AMD EPYC)."]}